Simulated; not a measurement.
{"formula": "Ni3TiTe4", "space_group": "P-43m", "property": "plasma frequency and Fermi velocity", "method": {"name": "r²SCAN", "program": "The DFT code and BoltzTraP2 26.3.1", "known_error": "In our tests on 28 metals, its plasma frequencies missed the measured ones by 13% in the median and were mostly too high, most of all in the magnets Fe and FeSn, at 1.7 and 2.6 times the measured."}, "notes": ["BoltzTraP2 interpolated the bands from 55 irreducible k-points. The sums over the Fermi surface are at 300 K, without spin–orbit coupling. The plasma frequency is Drude's, unscreened. All electrons are taken to have one mean free path λ, which isn't calculated. Correlations that make electrons heavier are left out."], "structure": {"cell": {"a": 5.719}, "sites": [["Ni", "3c", 0, 0.5, 0.5], ["Ti", "1b", 0.5, 0.5, 0.5], ["Te", "4e", 0.2355, 0.2355, 0.2355]], "relaxed_in": "r²SCAN", "starting_structure": "a calculated one from the Alexandria database"}, "values": {"plasma_frequency_eV": 2.73, "rms_fermi_velocity_1e5_m_per_s": 2.9, "resistivity_times_mean_free_path_1e-16_ohm_m2": 21.3}, "ground_state": {"method": "r²SCAN", "program": "dft", "energy_above_hull_meV_per_atom": 93, "magnetic_order": "none"}, "notes_on_the_results": {"notes": ["On their own k-mesh, these sums have 0.79 states per eV and atom at the Fermi level."]}, "run_times": {"this_property": ["r²SCAN single point with band energies, 2 runs (8 atoms, 256 k-points): 20 s (bands at 28 k-points) and 26 s (bands at 55 k-points) on 4 vCPUs (Intel Xeon).", "r²SCAN single point with band energies (8 atoms, 256 k-points, bands at 320 k-points): 14 s on 16 vCPUs (AMD EPYC).", "BoltzTraP2, band interpolation and Boltzmann transport, 2 runs (8 atoms, 4 bands): 2 s (55 irreducible k-points) and 3 s (28 irreducible k-points) on 4 vCPUs (AMD EPYC).", "Together these used 7.1 vCPU-minutes."]}}